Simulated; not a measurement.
{"material": "β-Al₀.₇₅Ga₁.₂₅O₃/β-Al₁.₅In₀.₅O₃ on β-AlIn₀.₂₅Ga₀.₇₅O₃(001)", "family": "junctions of β-Ga₂O₃'s alloys", "design": {"substrate": "beta-AlIn0.25Ga0.75O3", "face": "001", "first": "beta-Al0.75Ga1.25O3", "second": "beta-Al1.5In0.5O3"}, "junction": "β-Al₀.₇₅Ga₁.₂₅O₃/β-Al₁.₅In₀.₅O₃ on β-AlIn₀.₂₅Ga₀.₇₅O₃(001)", "structure": "β-gallia", "substrate": "β-AlIn₀.₂₅Ga₀.₇₅O₃", "face": "(001)", "method": {"program": "dft", "version": "0.2.0 for most permittivities and relaxations of superlattices", "settings": "PAW at 520 eV. Each layer is relaxed in r²SCAN as a strained bulk crystal. Its band edges are those of a dielectric-dependent hybrid, which is PBE0 with its share of exact exchange set once to the inverse of the layer's electronic permittivity in r²SCAN. r²SCAN adds the shifts from a finer k-mesh and from spin–orbit coupling. The potentials at the atoms of an r²SCAN superlattice line up the two layers, whose middles are held while the interfaces relax, and the barriers are the mean of its two interfaces'."}, "check_against_measurements": {"summary": "The barrier for electrons was compared with 10 measured junctions of β-(Al,Ga)₂O₃ on β-Ga₂O₃ (Bhuiyan et al., 2020, 2021 and 2023; Wakabayashi et al., 2018), each a valence offset from photoemission plus measured gaps, with up to 52% Al, which was rounded to eighths. Its mean error was 0.07 eV in a value and 0.12 eV in a change between two junctions, but nine of the ten come from one laboratory and are uncertain by 0.15 to 0.2 eV, and four are on (100), which isn't offered here since its calculated value depends by up to 0.2 eV on where the alloy's cell is cut. The barrier for holes, on which the type of alignment rests, failed its check, and the face's effect, alloys with In or more Al, other substrates and the gaps are unchecked.", "properties": {"barrier for electrons": {"bar": "met", "least_change_taken_as_resolved": "0.2 eV"}}, "failed": {"barrier for holes": "an error in a change of 0.133 eV, against a bar of 0.06 and 0.125 for predicting no change"}}, "warnings": "An alloy is one small ordered cell, the interfaces are undoped, and the atoms don't vibrate. Whether a layer could be grown, or would relax its strain, separate or take another structure, is untested.", "definitions": "The barrier for electrons is the second layer's conduction edge less the first's, and that for holes is the first's valence edge less the second's. Of the four methods, the last is the result, and the only one that the check against measurements speaks of. The substrate only sets the lattice in the plane. Strain is positive under tension, against a lattice that in an alloy is interpolated linearly between calculated ones.", "barriers_from_the_first_layer_into_the_second_eV": {"r²SCAN": {"electrons": 0.189, "holes": -0.022}, "HSE06": {"electrons": 0.099, "holes": -0.002}, "dielectric-dependent hybrid": {"electrons": 0.167, "holes": 0.154}, "that hybrid with spin–orbit coupling": {"electrons": 0.167, "holes": 0.155}}, "calculated_alignment": "straddling (type I)", "layers": [{"material": "β-Al₀.₇₅Ga₁.₂₅O₃", "is_an_ordered_model_of_an_alloy": true, "strains_along_the_cell_vectors_in_the_plane_percent": [1.05, 1.0], "principal_strains_in_the_plane_percent": [1.0, 1.05], "strain_along_the_growth_percent": -0.69, "mean_bonds_A": {"Al–O": 1.946, "Ga–O": 1.997, "Ga–O in tetrahedra": 1.849}, "electronic_permittivity_r2scan": 3.46, "share_of_exact_exchange": 0.289, "orbitals_of_the_edges_r2scan": {"valence": {"O 2p": 0.985, "Ga 3d": 0.011}, "conduction": {"O 2s": 0.306, "O 2p": 0.051, "Al 3s": 0.134, "Ga 4s": 0.498, "Ga 4p": 0.008}}, "gap_eV": {"r²SCAN": 3.54, "HSE06": 4.67, "dielectric-dependent hybrid": 5.803, "that hybrid with spin–orbit coupling": 5.803}, "structure_before_relaxing_A": {"symbols": ["O", "O", "O", "O", "O", "O", "O", "O", "O", "O", "O", "O", "Al", "Al", "Al", "Ga", "Ga", "Ga", "Ga", "Ga"], "cell": [[12.213, 0.0, 0.0], [0.0, 3.021, 0.0], [-1.370005, 0.0, 5.535932]], "positions": [[1.864444, 0.0, 0.608952], [7.970944, 1.5105, 0.608952], [5.705557, 0.0, 1.422734], [11.812057, 1.5105, 1.422734], [9.501459, 0.0, 2.419202], [3.394959, 1.5105, 2.419202], [1.341536, 0.0, 3.11673], [7.448036, 1.5105, 3.11673], [5.137439, 0.0, 4.113197], [-0.969061, 1.5105, 4.113197], [8.978551, 0.0, 4.926979], [2.872051, 1.5105, 4.926979], [7.630399, 0.0, 1.738283], [1.523899, 1.5105, 1.738283], [3.212597, 0.0, 3.797649], [9.319097, 1.5105, 3.797649], [10.832979, 0.0, 1.134866], [4.726479, 1.5105, 1.134866], [0.010016, 0.0, 4.401066], [6.116516, 1.5105, 4.401066]]}, "structure_after_relaxing_A": {"symbols": ["O", "O", "O", "O", "O", "O", "O", "O", "O", "O", "O", "O", "Al", "Al", "Al", "Ga", "Ga", "Ga", "Ga", "Ga"], "cell": [[12.213, 0.0, 0.0], [0.0, 3.021, 0.0], [-1.41678, 0.0, 5.531512]], "positions": [[1.830296, 0.0, 0.661643], [7.883725, 1.5105, 0.624664], [5.735726, 0.0, 1.42684], [11.886777, 1.5105, 1.458244], [9.42978, -0.0, 2.371843], [3.342904, 1.5105, 2.412649], [1.372167, 0.0, 3.120593], [7.402081, 1.5105, 3.082693], [5.024108, -0.0, 4.078077], [-0.999844, 1.5105, 4.104145], [8.953444, 0.0, 4.945373], [2.871641, 1.5105, 4.881798], [7.585127, 0.0, 1.726578], [1.526138, 1.5105, 1.763893], [3.187669, -0.0, 3.775806], [9.290204, 1.5105, 3.788066], [10.868082, 0.0, 1.175218], [4.721514, 1.5105, 1.134061], [0.009602, 0.0, 4.408515], [6.041055, 1.5105, 4.37442]]}}, {"material": "β-Al₁.₅In₀.₅O₃", "is_an_ordered_model_of_an_alloy": true, "strains_along_the_cell_vectors_in_the_plane_percent": [-0.57, -0.46], "principal_strains_in_the_plane_percent": [-0.57, -0.46], "strain_along_the_growth_percent": 0.97, "mean_bonds_A": {"In–O": 2.136, "Al–O": 1.964, "Al–O in tetrahedra": 1.771}, "electronic_permittivity_r2scan": 3.22, "share_of_exact_exchange": 0.311, "orbitals_of_the_edges_r2scan": {"valence": {"O 2s": 0.005, "O 2p": 0.97, "Al 3p": 0.019}, "conduction": {"O 2s": 0.283, "O 2p": 0.094, "In 5s": 0.323, "In 5p": 0.02, "Al 3s": 0.271, "Al 3p": 0.008}}, "gap_eV": {"r²SCAN": 3.708, "HSE06": 4.768, "dielectric-dependent hybrid": 6.124, "that hybrid with spin–orbit coupling": 6.125}, "structure_before_relaxing_A": {"symbols": ["O", "O", "O", "O", "O", "O", "O", "O", "O", "O", "O", "O", "In", "Al", "In", "Al", "Al", "Al", "Al", "Al"], "cell": [[12.213, 0.0, 0.0], [0.0, 3.021, 0.0], [-1.304026, 0.0, 5.641171]], "positions": [[1.871702, 0.0, 0.620529], [7.978202, 1.5105, 0.620529], [5.722513, 0.0, 1.449781], [11.829013, 1.5105, 1.449781], [9.530292, 0.0, 2.465192], [3.423792, 1.5105, 2.465192], [1.378682, 0.0, 3.175979], [7.485182, 1.5105, 3.175979], [5.18646, 0.0, 4.19139], [-0.92004, 1.5105, 4.19139], [9.037272, 0.0, 5.020642], [2.930772, 1.5105, 5.020642], [7.651116, 0.0, 1.771328], [1.544616, 1.5105, 1.771328], [3.257858, 0.0, 3.869843], [9.364358, 1.5105, 3.869843], [10.846505, 0.0, 1.15644], [4.740005, 1.5105, 1.15644], [0.062469, 0.0, 4.484731], [6.168969, 1.5105, 4.484731]]}, "structure_after_relaxing_A": {"symbols": ["O", "O", "O", "O", "O", "O", "O", "O", "O", "O", "O", "O", "In", "Al", "In", "Al", "Al", "Al", "Al", "Al"], "cell": [[12.213, 0.0, 0.0], [0.0, 3.021, 0.0], [-1.248471, 0.0, 5.678044]], "positions": [[1.684272, -0.0, 0.552118], [8.035993, 1.5105, 0.524789], [5.539019, -0.0, 1.445542], [11.797002, 1.5105, 1.430893], [9.738249, 0.0, 2.577027], [3.296889, 1.5105, 2.244628], [1.226281, -0.0, 3.101016], [7.667641, 1.5105, 3.433416], [5.425511, 0.0, 4.232502], [-0.832473, 1.5105, 4.247151], [9.280258, 0.0, 5.125925], [2.928536, 1.5105, 5.153255], [7.668279, 0.0, 1.884492], [1.411849, 1.5105, 1.685147], [3.296251, -0.0, 3.793551], [9.55268, 1.5105, 3.992896], [10.91478, 0.0, 1.191924], [4.66696, 1.5105, 1.125294], [0.04975, -0.0, 4.486119], [6.29757, 1.5105, 4.55275]]}}], "superlattice": {"thicknesses_A": {"β-Al₀.₇₅Ga₁.₂₅O₃": 13.8, "β-Al₁.₅In₀.₅O₃": 14.2}, "atoms_held": [1, 4, 7, 10, 13, 16, 19, 21, 23, 25, 26, 28, 31, 34, 37, 39, 41, 44, 46, 48, 51, 53, 54, 56, 58, 60, 63, 66, 69, 72, 75, 78, 80, 82, 85, 88, 91, 93, 95, 98], "structure_before_relaxing_A": {"symbols": ["O", "O", "O", "O", "O", "O", "O", "O", "O", "O", "O", "O", "O", "O", "O", "O", "O", "O", "O", "O", "O", "O", "O", "O", "O", "O", "O", "O", "O", "O", "Al", "Al", "Al", "Al", "Al", "Al", "Al", "Al", "Ga", "Ga", "Ga", "Ga", "Ga", "Ga", "Ga", "Ga", "Ga", "Ga", "Ga", "Ga", "O", "O", "O", "O", "O", "O", "O", "O", "O", "O", "O", "O", "O", "O", "O", "O", "O", "O", "O", "O", "O", "O", "O", "O", "O", "O", "O", "O", "O", "O", "In", "In", "Al", "Al", "In", "In", "In", "Al", "Al", "Al", "Al", "Al", "Al", "Al", "Al", "Al", "Al", "Al", "Al", "Al"], "cell": [[12.213, 0.0, 0.0], [0.0, 3.021, 0.0], [5.549872, 0.0, 28.02389]], "positions": [[1.830296, 0.0, 0.661643], [12.626516, 0.0, 6.193155], [11.209736, 0.0, 11.724667], [7.883725, 1.5105, 0.624664], [6.466945, 1.5105, 6.156176], [5.050165, 1.5105, 11.687688], [5.735726, 0.0, 1.42684], [4.318946, 0.0, 6.958352], [2.902166, 0.0, 12.489864], [11.886777, 1.5105, 1.458244], [10.469997, 1.5105, 6.989756], [9.053217, 1.5105, 12.521268], [9.42978, 0.0, 2.371843], [8.013, 0.0, 7.903355], [6.59622, 0.0, 13.434867], [3.342904, 1.5105, 2.412649], [1.926124, 1.5105, 7.944161], [12.722344, 1.5105, 13.475673], [1.372167, 0.0, 3.120593], [12.168387, 0.0, 8.652105], [7.402081, 1.5105, 3.082693], [5.985301, 1.5105, 8.614205], [5.024108, 0.0, 4.078077], [3.607328, 0.0, 9.609589], [11.213156, 1.5105, 4.104145], [9.796376, 1.5105, 9.635657], [8.953444, 0.0, 4.945373], [7.536664, 0.0, 10.476885], [2.871641, 1.5105, 4.881798], [13.667861, 1.5105, 10.41331], [7.585127, 0.0, 1.726578], [6.168347, 0.0, 7.25809], [4.751567, 0.0, 12.789602], [1.526138, 1.5105, 1.763893], [12.322358, 1.5105, 7.295405], [10.905578, 1.5105, 12.826917], [3.187669, 0.0, 3.775806], [13.983889, 0.0, 9.307318], [9.290204, 1.5105, 3.788066], [7.873424, 1.5105, 9.319578], [10.868082, 0.0, 1.175218], [9.451302, 0.0, 6.70673], [8.034522, 0.0, 12.238242], [4.721514, 1.5105, 1.134061], [3.304734, 1.5105, 6.665573], [14.100954, 1.5105, 12.197085], [12.222602, 0.0, 4.408515], [10.805822, 0.0, 9.940027], [6.041055, 1.5105, 4.37442], [4.624275, 1.5105, 9.905932], [9.731086, 0.0, 17.21992], [8.482615, 0.0, 22.897964], [3.869807, 1.5105, 17.192591], [14.834336, 1.5105, 22.870635], [13.585833, 0.0, 18.113344], [12.337362, 0.0, 23.791388], [7.630816, 1.5105, 18.098695], [6.382345, 1.5105, 23.776739], [5.572063, 0.0, 19.244829], [16.536592, 0.0, 24.922873], [11.343703, 1.5105, 18.91243], [10.095232, 1.5105, 24.590474], [10.521566, 0.0, 14.090774], [9.273095, 0.0, 19.768818], [8.024624, 0.0, 25.446862], [4.749926, 1.5105, 14.423174], [15.714455, 1.5105, 20.101218], [14.465984, 1.5105, 25.779262], [14.720796, 0.0, 15.22226], [13.472325, 0.0, 20.900304], [12.223854, 0.0, 26.578348], [8.462812, 1.5105, 15.236909], [7.214341, 1.5105, 20.914953], [5.96587, 1.5105, 26.592997], [6.362543, 0.0, 16.115683], [5.114072, 0.0, 21.793727], [16.078601, 0.0, 27.471771], [12.223821, 1.5105, 16.143013], [10.97535, 1.5105, 21.821057], [9.726879, 1.5105, 27.499101], [15.715093, 0.0, 18.552294], [14.466622, 0.0, 24.230338], [9.458663, 1.5105, 18.352949], [8.210192, 1.5105, 24.030993], [12.591536, 0.0, 14.783309], [11.343065, 0.0, 20.461353], [10.094594, 0.0, 26.139397], [6.634965, 1.5105, 14.982654], [5.386494, 1.5105, 20.660698], [16.351023, 1.5105, 26.338742], [6.748594, 0.0, 17.859726], [5.500123, 0.0, 23.53777], [12.713774, 1.5105, 17.793096], [11.465303, 1.5105, 23.47114], [9.345035, 0.0, 15.475877], [8.096564, 0.0, 21.153921], [6.848093, 0.0, 26.831965], [3.379855, 1.5105, 15.542508], [14.344384, 1.5105, 21.220552], [13.095913, 1.5105, 26.898596]]}, "structure_after_relaxing_A": {"symbols": ["O", "O", "O", "O", "O", "O", "O", "O", "O", "O", "O", "O", "O", "O", "O", "O", "O", "O", "O", "O", "O", "O", "O", "O", "O", "O", "O", "O", "O", "O", "Al", "Al", "Al", "Al", "Al", "Al", "Al", "Al", "Ga", "Ga", "Ga", "Ga", "Ga", "Ga", "Ga", "Ga", "Ga", "Ga", "Ga", "Ga", "O", "O", "O", "O", "O", "O", "O", "O", "O", "O", "O", "O", "O", "O", "O", "O", "O", "O", "O", "O", "O", "O", "O", "O", "O", "O", "O", "O", "O", "O", "In", "In", "Al", "Al", "In", "In", "In", "Al", "Al", "Al", "Al", "Al", "Al", "Al", "Al", "Al", "Al", "Al", "Al", "Al"], "cell": [[12.213, 0.0, 0.0], [0.0, 3.021, 0.0], [5.549872, 0.0, 28.02389]], "positions": [[1.74115, 0.0, 0.556946], [12.626516, 0.0, 6.193155], [11.145995, -0.0, 11.722113], [7.915942, 1.5105, 0.645236], [6.466945, 1.5105, 6.156176], [5.087553, 1.5105, 11.737108], [5.77588, 0.0, 1.437393], [4.318946, 0.0, 6.958352], [2.970147, 0.0, 12.560386], [11.861996, 1.5105, 1.480424], [10.469997, 1.5105, 6.989756], [8.993335, 1.5105, 12.478343], [9.443674, 0.0, 2.373161], [8.013, 0.0, 7.903355], [6.658255, -0.0, 13.552156], [3.316323, 1.5105, 2.405803], [1.926124, 1.5105, 7.944161], [12.72641, 1.5105, 13.322635], [1.36147, 0.0, 3.098217], [12.168387, 0.0, 8.652105], [7.411972, 1.5105, 3.097765], [5.985301, 1.5105, 8.614205], [5.015817, 0.0, 4.06127], [3.607328, 0.0, 9.609589], [11.211859, 1.5105, 4.126746], [9.796376, 1.5105, 9.635657], [8.953444, 0.0, 4.945373], [7.502242, -0.0, 10.471607], [2.871641, 1.5105, 4.881798], [13.694616, 1.5105, 10.412481], [7.619042, 0.0, 1.75634], [6.168347, 0.0, 7.25809], [4.849466, 0.0, 12.879214], [1.504478, 1.5105, 1.689667], [12.322358, 1.5105, 7.295405], [10.814937, 1.5105, 12.807977], [3.156552, -0.0, 3.770498], [13.983889, 0.0, 9.307318], [9.307343, 1.5105, 3.793547], [7.873424, 1.5105, 9.319578], [10.870335, 0.0, 1.145498], [9.451302, 0.0, 6.70673], [7.989699, -0.0, 12.240668], [4.74824, 1.5105, 1.220799], [3.304734, 1.5105, 6.665573], [14.19523, 1.5105, 12.162933], [12.222602, 0.0, 4.408515], [10.796735, -0.0, 9.935378], [6.041055, 1.5105, 4.37442], [4.642534, 1.5105, 9.93448], [9.707991, -0.0, 17.216417], [8.482615, 0.0, 22.897964], [3.91927, 1.5105, 17.185893], [14.834336, 1.5105, 22.870635], [13.585833, 0.0, 18.113344], [12.332825, 0.0, 23.783894], [7.630816, 1.5105, 18.098695], [6.382826, 1.5105, 23.787671], [5.572063, 0.0, 19.244829], [16.531732, 0.0, 24.903848], [11.343703, 1.5105, 18.91243], [10.104942, 1.5105, 24.606625], [10.579744, -0.0, 14.17046], [9.273095, 0.0, 19.768818], [8.036845, 0.0, 25.452762], [4.72753, 1.5105, 14.260697], [15.714455, 1.5105, 20.101218], [14.455367, 1.5105, 25.783682], [14.771614, -0.0, 15.283235], [13.472325, 0.0, 20.900304], [12.25388, 0.0, 26.596884], [8.416017, 1.5105, 15.196671], [7.214341, 1.5105, 20.914953], [5.969549, 1.5105, 26.610918], [6.31366, -0.0, 16.102927], [5.114072, 0.0, 21.793727], [16.042677, 0.0, 27.379977], [12.208806, 1.5105, 16.177358], [10.97535, 1.5105, 21.821057], [9.711782, 1.5105, 27.525083], [15.715093, 0.0, 18.552294], [14.439326, -0.0, 24.234946], [9.458663, 1.5105, 18.352949], [8.220311, 1.5105, 24.042262], [12.675886, 0.0, 14.858846], [11.343065, 0.0, 20.461353], [10.118904, -0.0, 26.171046], [6.556833, 1.5105, 14.959948], [5.386494, 1.5105, 20.660698], [16.358255, 1.5105, 26.273826], [6.736664, -0.0, 17.854729], [5.500123, 0.0, 23.53777], [12.720452, 1.5105, 17.810586], [11.465303, 1.5105, 23.47114], [9.322339, -0.0, 15.480637], [8.096564, 0.0, 21.153921], [6.870962, 0.0, 26.841443], [3.453929, 1.5105, 15.509776], [14.344384, 1.5105, 21.220552], [13.114021, 1.5105, 26.965413]]}}, "run_times": ["r²SCAN relaxation of a strained layer in the DFT code, 2 runs (20 atoms): 35 s each on 16 vCPUs (AMD EPYC).", "r²SCAN bands and permittivity of a strained layer in the DFT code, 2 runs (20 atoms): 71 to 101 s each on 16 vCPUs (AMD EPYC, Intel Xeon).", "r²SCAN, HSE06, dielectric-dependent hybrid and spin–orbit levels of a strained layer in the DFT code, 2 runs (20 atoms): 46 to 104 s each on 16 vCPUs (AMD EPYC).", "r²SCAN relaxation of the superlattice (100 atoms): 82 s on 16 vCPUs (AMD EPYC)."]}